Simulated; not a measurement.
{"formula": "V9Sb7O32", "space_group": "P-1", "property": "band gap", "method": {"name": "HSE06, without phonons or spin–orbit coupling", "program": "dft", "known_error": "In our tests on seven magnetic oxides of Ti or V, HSE06's gap was 0.9 to 2.2 eV wider than the measured one."}, "notes": ["Whether the gap is direct is judged in the zone of the magnetic cell, which is twice as large as the crystal's primitive cell and folds its bands.", "HSE06 can hold up moments and open a false gap in a compound that is really a metal, as many with one d electron or a mixed valence are.", "HSE06 with spin–orbit coupling isn't set up here for magnets.", "Spin–orbit coupling, which is left out, may change this gap.", "The remaining notes are on the crystal's structure and ground state.", "r²SCAN+U can choose the wrong magnetic order, or give one to a crystal that really has none."], "structure": {"cell": {"a": 4.598, "b": 7.681, "c": 15.139, "alpha": 102.49, "beta": 90.28, "gamma": 89.75}, "sites": [["V", "1a", 0, 0, 0], ["V", "2i", -0.0063, 0.7501, 0.2492], ["V", "2i", 0.0075, 0.1253, 0.371], ["V", "2i", 0.4989, 0.5634, 0.6891], ["V", "2i", 0.4991, 0.6874, 0.0626], ["Sb", "1g", 0, 0.5, 0.5], ["Sb", "2i", -0.0007, 0.3794, 0.1229], ["Sb", "2i", 0.4994, 0.9433, 0.8127], ["Sb", "2i", 0.5017, 0.1863, 0.5666], ["O", "2i", 0.1905, 0.6352, 0.6112], ["O", "2i", 0.2021, 0.7573, 0.987], ["O", "2i", 0.189, 0.5118, 0.234], ["O", "2i", 0.1941, 0.8899, 0.3611], ["O", "2i", 0.1937, 0.017, 0.7394], ["O", "2i", 0.2117, 0.3894, 0.8658], ["O", "2i", 0.192, 0.1398, 0.1103], ["O", "2i", 0.2028, 0.2657, 0.4875], ["O", "2i", 0.3006, 0.822, 0.1695], ["O", "2i", 0.3057, 0.7055, 0.8033], ["O", "2i", 0.3076, 0.3242, 0.675], ["O", "2i", 0.3041, 0.9486, 0.5482], ["O", "2i", 0.3028, 0.5793, 0.4243], ["O", "2i", 0.3056, 0.4525, 0.047], ["O", "2i", 0.3104, 0.0788, 0.9259], ["O", "2i", 0.3084, 0.1982, 0.2959]], "relaxed_in": "r²SCAN+U (U = 1 eV on V)", "starting_structure": "a calculated one from the Alexandria database"}, "values": {"band_gap_eV": 1.41, "gap_type": "indirect", "least_direct_gap_eV": 1.53, "band_gap_with_spin_orbit_eV": null, "sizes_of_the_largest_moments_within_atomic_spheres_μB": {"V": 1.54}}, "ground_state": {"method": "r²SCAN+U", "program": "dft", "energy_above_hull_meV_per_atom": 4, "band_gap_eV": 0.32, "band_gap_with_spin_orbit_eV": 0.32, "magnetic_order": "antiferromagnetic"}, "run_times": {"this_property": ["HSE06 single point with band energies (96 atoms, 4 k-points, bands at 3 k-points, spin-polarised): 2.5 min on 32 vCPUs (AMD EPYC)."]}}